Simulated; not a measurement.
{"step": "Mo(CH2CHCH2)Cp(CO)2* → Mo(CH2CHCH2)Cp(CO)* + CO*", "covered_by": "CO*, 11 in the cell, or 6.6 a nm²", "abbreviations": {"Cp": "cyclopentadienyl, C5H5"}, "face": "Mo(321)", "about": "Part of a network of reactions for the thermal atomic layer deposition of Mo on itself. The slab was cut from the crystal at rev-vdW-DF2's lattice (a = 3.149 Å), and is 8.2 Å thick, with its lowest 45% of atoms held. It has narrow (110) terraces, between close-packed steps. In rev-vdW-DF2's tests of this slab with Cl, CO and an adatom, a finer k-mesh than the energies' moved an energy of adsorption by up to 0.02 eV (0.9%), a wider cell (where the site was the same) by 0.010 eV (0.5%), and more held layers by 0.007 eV (0.4%), where the percentages are of those energies' mean size.", "method": "Plane-wave PAW DFT in our DFT code. rev-vdW-DF2 made the structures and vibrations, from starts that learned potentials proposed, and r²SCAN+rVV10, optB88-vdW and RPBE are single points on those structures. optB88-vdW is close kin to rev-vdW-DF2, so their agreement shows little. RPBE has no dispersion, so it binds large fragments too weakly, to the slab and to each other. A star marks what is adsorbed. Energies are electronic, with no zero-point energy unless they say so. PET-MAD ran with D3 dispersion. The slab is Mo99, with its lowest 45 atoms held, in a cell of 1.67 nm² by 25 Å, with a dipole correction. Its k-mesh is 2×2 shifted for structures and 2×2 shifted for energies, which are extrapolated from a Gaussian smearing of 0.2 eV. Each energy had a search for lower electronic states. rev-vdW-DF2's also tested for a magnet, and the other methods have spin only where it found one. In a bond or a structure the slab's atoms are marked (s) and the layer's (l), and z is from the slab's highest atom under the layer alone. Atoms count as bonded within 1.22 times the sum of their covalent radii plus 0.1 Å, and hollows of different stacking aren't told apart. Wavenumbers are with the slab held still, so by the reduced mass the stretch of a bond to one of its atoms is too low, by up to about half where that atom is much the lighter. The layer is held still too, so the stretch of a heavy atom's bond to one of its light atoms can be several times too low. The layer's copies are spectators, and whatever the equation names is added to them. Every structure has that same count, which stay whole on the slab but are arranged anew, and its energy is taken against the layer alone, as its own search arranged it, which needn't be the lowest way. What is added can squeeze the spectators into the rest of a small cell, which can cost more than on a wide face at this coverage. Only a metal atom that is added, bare or in a complex, may bond to spectators, and not if one of its ligands is their like. Any other bond to one counts as another species, and so as another step. Whether such a layer would form, or last at a process's temperature, isn't tested here. Each reactant and product is at its lowest found, in a cell of its own with the whole layer. But Mo(CH2CHCH2)Cp(CO)2* was sought by landing the free molecule, so a lower form may lie behind a barrier. A path may pass through such a form, and the values still count from the given one.", "the_layer_alone_in_rev-vdW-DF2": {"copies_by_their_bonds": {"C to 4 Mo; O to 1 Mo": 5, "C to 3 Mo; O to 2 Mo": 4, "C to 2 Mo; O to 1 Mo": 1, "C to 3 Mo; O to 1 Mo": 1}}, "search": "The learned potential PET-MAD began 18 scans and 40 guesses with the bonds half made, tried tops in 80 further arrangements of the spectators, and refined the lowest. A further search put DFT's top on the clean face among the spectators. Another search began from a low pose of Mo(CH2CHCH2)Cp(CO)2* that DFT had relaxed. DFT tried only the lowest few paths, and a lower one may exist. Moves between sites, of the spectators too, are taken to be faster than the step.", "known_errors": ["Against 15 barriers of small molecules on Ru, Rh, Ir and NiAl, derived from measurements (three are those of functionals that match molecular beams, one of them RPBE), the mean absolute error was 0.41 eV (46% of the mean size) in rev-vdW-DF2, 0.50 (55%) in r²SCAN+rVV10, 0.35 (39%) in optB88-vdW and 0.16 (18%) in RPBE. On average rev-vdW-DF2 put the 7 from the gas 0.56 eV (77%) too low, the 5 splittings on the surface 0.29 eV (31%) too low and the 3 recombinations 0.28 eV (22%) too high. In rev-vdW-DF2, 29 differences between them of over 0.2 eV (0.87 on average) were 58% off, and 86% had the right sign. So rev-vdW-DF2 missed our pass mark (0.2 eV and 25%, with differences under 50% off and 85% right in sign). RPBE met it. Trends between faces are barely tested. No measured case had a halogen, a precursor or a large ligand, or was on Mo or a silicide.", "In all 26 whole reactions that were checked against tabulated enthalpies (of metal halides, carbonyls and RuO₄), all four methods put the way from the gaseous precursor to the film too far uphill, by a mean 1.6 to 1.9 eV a molecule (47% to 57% of the mean size). Their spread doesn't show this error, and how it's shared among the steps is unknown.", "That check is of clean faces. Among spectators only two values were checked, water's binding among O on Ru and CO's barrier to burning among O on Rh (with 0.44 of a layer, against the measured 0.5), and the mean absolute error was 0.18 eV (20% of the mean size) in rev-vdW-DF2, 0.33 (37%) in r²SCAN+rVV10, 0.18 (21%) in optB88-vdW and 0.27 (30%) in RPBE. These are too few for a pass.", "A lower arrangement may exist. A fragment that is no step's reactant has seldom had such a start.", "Of 161 random states and tops on covered faces, a search twice as long from another seed found one lower by over 0.1 eV for 29 (18%), by 1.12 eV at most, and only a higher one for 25. It found one for 1 of the 2 that had none.", "In 14 random cases with no spin in the narrower cells, VASP's r²SCAN+rVV10 gave the saddles' heights over their two ends within 0.008 eV of this program's on average (1.0% of their mean size), and 0.04 eV at worst."], "outcome": "The top is a saddle that was converged on DFT's forces, with a negative curvature along its mode. DFT relaxations from its two sides gave the structures before and after it. Those could stop at 0.05 eV/Å, so either may be a shelf and no true minimum. The saddle's mode hardly changes the reacting Mo–C distance, so it's mainly another motion, such as a turn, a slide or an approach to the slab.", "top_above_the_reactants_eV": {"covered": {"rev-vdW-DF2": 0.24, "r²SCAN+rVV10": 0.11, "optB88-vdW": 0.18, "RPBE": 0.13, "range": "0.13 eV, 79% of their mean size (0.13 eV without RPBE)"}, "clean": {"rev-vdW-DF2": 0.5, "r²SCAN+rVV10": 0.5, "optB88-vdW": 0.46, "RPBE": 0.37}}, "top_above_the_free_molecule_eV": {"covered": {"rev-vdW-DF2": -3.49, "r²SCAN+rVV10": -3.68, "optB88-vdW": -3.36, "RPBE": -0.41, "range": "3.27 eV, 120% of their mean size (0.32 eV without RPBE)", "signs": "agree"}, "clean": {"rev-vdW-DF2": -5.19, "r²SCAN+rVV10": -5.85, "optB88-vdW": -4.72, "RPBE": -1.98}}, "rise_of_the_top_from_the_clean_face_eV": {"rev-vdW-DF2": 1.7, "r²SCAN+rVV10": 2.17, "optB88-vdW": 1.36, "RPBE": 1.57, "range": "0.81 eV, 48% of their mean size (0.81 eV without RPBE)", "signs": "agree"}, "rates": {"about": "By transition-state theory, at kT/h over the highest in free energy of the top and the two sides, with no tunnelling, diffusion or count of equivalent paths. Where two fragments meet, a constant is per site, and is to be multiplied by both coverages. The adsorbate's atoms vibrate harmonically on a rigid slab, with imaginary modes and those under 50 cm⁻¹ raised to that, which understates the entropy of what is loosely bound. They leave out the layer's own vibrations and the entropy of its arrangements. The products apart have no energy here, so no rise to them is counted.", "°C": [200, 300, 400], "forward": {"rev-vdW-DF2_zero_point_change_to_the_top_eV": 0.01, "rev-vdW-DF2_prefactor_over_the_top_at_300_°C_per_s": "5.9e+12", "log10_rate_constant_per_s": {"rev-vdW-DF2": [10.1, 10.6, 10.9], "r²SCAN+rVV10": [11.5, 11.7, 11.9], "optB88-vdW": [10.7, 11.1, 11.4], "RPBE": [11.3, 11.5, 11.7], "range": [1.4, 1.1, 1.0], "range_without_RPBE": [1.4, 1.1, 1.0]}}, "from_the_gas": {"about": "Of an ideal gas that is trapped at every collision, and then either leaves or takes this step, on 15 sites a nm². It assumes a free way to where the path begins, which may be a ready hole in the layer, so the real chance may be orders of magnitude lower.", "collisions_per_site_and_s_at_10_Pa": [5000.0, 4600.0, 4200.0], "log10_chance_per_collision_if_the_way_in_is_free": {"rev-vdW-DF2": [0.0, 0.0, 0.0], "r²SCAN+rVV10": [0.0, 0.0, 0.0], "optB88-vdW": [0.0, 0.0, 0.0], "RPBE": [-2.6, -3.7, -4.4], "range": [2.6, 3.7, 4.4], "range_without_RPBE": [0.0, 0.0, 0.0]}}}, "in_rev-vdW-DF2": {"apart": {"Mo(CH2CHCH2)Cp(CO)2*": "Mo to 6 Mo; C to 3 Mo (×3); H to 1 Mo (×3); C to 1 Mo (×5); C to 2 Mo (×2); O to 1 Mo (×2)"}, "along_the_path": {"before": {"eV_against_the_top_on_the_structures_mesh": -0.25, "parting_Mo1–C22_Å": 2.23, "bonded": "Mo to 6 Mo; C to 3 Mo (×3); H to 1 Mo (×3); C to 1 Mo (×5); C to 2 Mo (×2); O to 1 Mo (×2)"}, "top": {"eV_against_the_top_on_the_structures_mesh": 0.0, "parting_Mo1–C22_Å": 3.2, "bonded": "Mo to 6 Mo; C to 3 Mo (×3); H to 1 Mo (×3); C to 1 Mo (×5); C to 2 Mo (×2); O to 1 Mo (×2)"}, "after": {"eV_against_the_top_on_the_structures_mesh": -0.01, "parting_Mo1–C22_Å": 3.23, "bonded": "Mo to 6 Mo; C to 3 Mo (×3); H to 1 Mo (×3); C to 1 Mo (×5); C to 2 Mo (×2); O to 1 Mo (×2)"}}, "at_the_top": {"bonds_to_the_slab_Å": {"Mo1–Mo(s)": [2.45, 2.7, 2.89, 2.93, 2.95, 3.04], "C2–Mo(s)": [2.24, 2.26, 2.35], "H3–Mo(s)": [2.17], "H4–Mo(s)": [1.93], "C5–Mo(s)": [2.41], "C7–Mo(s)": [2.45], "H9–Mo(s)": [2.06], "C10–Mo(s)": [2.47, 2.66], "C12–Mo(s)": [2.4], "C14–Mo(s)": [2.33], "C16–Mo(s)": [2.28], "C18–Mo(s)": [2.39, 2.5], "C20–Mo(s)": [2.12, 2.27, 2.29], "O21–Mo(s)": [2.12], "C22–Mo(s)": [1.94, 2.21, 2.41], "O23–Mo(s)": [2.4]}, "own_bonds_Å": {"C2–H4": 1.22, "Mo1–C5": 2.38, "C2–C5": 1.5, "Mo1–C7": 2.17, "C5–C7": 1.48, "C10–C12": 1.43, "C12–C14": 1.42, "Mo1–C16": 2.65, "C14–C16": 1.44, "C10–C18": 1.44, "C16–C18": 1.45, "Mo1–C20": 2.17, "C20–O21": 1.31, "C22–O23": 1.24}, "bader_charge_e": -2.81, "bader_charges_e": {"Mo1": 0.67, "C2": -0.55, "C5": -0.26, "C7": -0.38, "C10": -0.17, "C12": -0.11, "C14": -0.14, "C16": -0.21, "C18": -0.23, "C20": -0.1, "O21": -1.06, "C22": 0.2, "O23": -1.07}, "work_function_eV": {"the_layer_alone": 5.54, "with_it": 5.3}, "wavenumbers_cm-1": "77 93 132 139 147 168 170 199 214 243 248 272 300 304 309 323 329 336 374 399 426 444 455 507 513 557 565 579 640 691 760 772 790 809 817 861 871 903 913 954 978 983 1022 1043 1052 1070 1090 1113 1148 1190 1214 1281 1290 1328 1367 1372 1385 1424 1534 1680 2477 2752 2969 2991 3020 3055 3090 3134 3149", "to_the_nearest_spectators_Å": ["H6–O(l) 2.20", "H11–O(l) 2.32", "H4–C(l) 2.43"], "structure_Å": "Mo1 0.00 0.00 0.48; C2 -3.29 -1.06 0.32; H3 -4.26 -1.11 0.89; H4 -3.06 -2.25 0.23; C5 -2.21 -0.53 1.20; H6 -2.55 0.10 2.03; C7 -1.15 -1.48 1.58; H8 -0.85 -1.43 2.64; H9 -1.51 -2.55 1.43; C10 3.89 -2.00 1.83; H11 4.97 -2.17 1.81; C12 2.92 -3.04 2.02; H13 3.15 -4.10 2.08; C14 1.66 -2.44 2.27; H15 0.78 -2.98 2.61; C16 1.81 -1.01 2.14; H17 1.13 -0.24 2.55; C18 3.21 -0.73 1.89; H19 3.66 0.26 2.00; C20 1.55 1.49 0.17; O21 2.24 2.28 0.95; C22 -0.68 3.10 0.84; O23 -0.99 3.80 1.82; Mo(s) 1.90 0.53 -1.68; Mo(s) -0.43 -0.86 -1.77; Mo(s) -0.30 2.31 -0.89; Mo(s) -2.54 0.70 -0.84; Mo(s) -0.30 -2.95 -0.19; Mo(s) 2.16 -1.88 0.07; Mo(s) -2.85 -2.21 -1.69; Mo(s) -4.99 -0.49 -1.06; Mo(s) 4.41 -0.49 -0.29; Mo(s) 2.23 3.39 -0.85; Mo(s) 0.08 5.18 -0.13; Mo(s) -2.56 3.93 0.01; O(l) -3.38 2.01 2.72; O(l) 6.89 -3.09 0.89; C(l) -3.63 -4.16 1.63"}}, "doubts": ["The barrier to getting through the layer from the gas has no estimate here, and may be what limits this step.", "Some of these results are doubtful; see the notes after them."], "notes_on_the_results": {"doubts": ["Mo(CH2CHCH2)Cp(CO)2* has a ring that lies on the surface, and holds its Mo by only one carbon, so it's well on the way to splitting.", "Mo(CH2CHCH2)Cp(CO)2* on the clean face has a ring that lies on the slab, and holds its Mo by only one carbon, so it's well on the way to splitting.", "In rev-vdW-DF2 1 of 5 starts of Mo(CH2CHCH2)Cp(CO)2* on the clean face didn't stay as they were. The lowest of those became MoCp(CO)2* + CH2CHCH2*, 0.60 eV above the given state, which may be short-lived.", "On a rigid slab the saddle has no imaginary mode, so its lowest one is left out of the rates."]}, "run_times": ["a search for a fragment's layers with the learned potential PET-MAD (161 atoms): 7,889 s on 16 vCPUs (Intel Xeon).", "anneals by molecular dynamics, and relaxations with a learned potential, and not DFT (121 atoms): 131 s on one shared H100.", "relaxations with a learned potential, and not DFT (121 atoms): 2 s on one shared H100.", "rev-vdW-DF2 relaxation of a slab in our DFT code, 4 runs (121 atoms): 196 to 628 s each on 16 vCPUs (AMD EPYC, Intel Xeon).", "rev-vdW-DF2 single point on a slab in our DFT code, with a search for lower electronic states, 3 runs (121 to 144 atoms): 66 to 1,424 s each on 16 vCPUs (AMD EPYC, Intel Xeon).", "a search for a fragment's poses with the learned potential PET-MAD (122 atoms): 4,320 s on 16 vCPUs (Intel Xeon).", "a search for a step's saddles with the learned potential PET-MAD, 4 runs (122 to 144 atoms): 1,525 to 4,047 s each on 16 vCPUs (AMD EPYC).", "a search for a fragment's poses among spectators with the learned potential PET-MAD (144 atoms): 1,419 s on 16 vCPUs (AMD EPYC).", "rev-vdW-DF2 search for a saddle and its ends in our DFT code, with the learned potential PET-MAD choosing the steps, 2 runs (144 atoms): 3,574 to 6,175 s each on 16 vCPUs (Intel Xeon).", "r²SCAN+rVV10 single point on a slab in our DFT code, with a search for lower electronic states, 2 runs (121 to 144 atoms): 270 to 411 s each on 16 vCPUs (AMD EPYC, Intel Xeon).", "optB88-vdW single point on a slab in our DFT code, with a search for lower electronic states, 2 runs (121 to 144 atoms): 76 to 147 s each on 16 vCPUs (AMD EPYC, Intel Xeon).", "RPBE single point on a slab in our DFT code, with a search for lower electronic states, 2 runs (121 to 144 atoms): 57 to 112 s each on 16 vCPUs (AMD EPYC, Intel Xeon).", "rev-vdW-DF2 force constants of an adsorbate by finite differences in our DFT code, 4 runs (144 atoms): 1,468 to 5,111 s each on 16 vCPUs (Intel Xeon)."]}